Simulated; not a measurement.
{"formula": "Tl2Hg3Te4", "space_group": "C2/c", "property": "relaxed structure and ground state", "method": {"name": "BLYP", "program": "dft", "in_general": "The crystal is relaxed with density functional theory in a plane-wave PAW code, using BLYP, a GGA functional, with spin. DFT starts from a learned potential's guess (PET-MAD or PET-OMat) where that lies near the starting structure, and from the starting structure too where the guess goes far. A few collinear magnetic orders are tried wherever a moment survives, and the relaxation keeps the starting symmetry unless such an order lowers it. All this is at 0 K, for perfectly ordered crystals, without zero-point energy, spin–orbit coupling, a Hubbard U or long-range dispersion forces.", "caveats": ["Spin–orbit coupling, which is left out, may narrow this gap. In our tests on 202 insulators with thallium, pooled over methods from PBE and r²SCAN to hybrids and G₀W₀, it took 0.15 eV off the gap in the median, and up to 1.0."]}, "values": {"volume_Å3_per_atom": 55.56, "density_g_per_cm3": 5.05, "formation_energy_eV_per_atom": -0.167, "band_gap_eV": 1.39, "least_direct_gap_eV": 1.41, "magnetic_order": "none"}, "structure": {"cell": {"a": 14.799, "b": 7.474, "c": 19.961, "beta": 115.05}, "sites": [["Tl", "8f", 0.2113, -0.1025, 0.1095], ["Hg", "4e", 0, -0.0798, 0.25], ["Hg", "8f", 0.0348, 0.5911, 0.6689], ["Te", "8f", 0.093, 0.1334, 0.3884], ["Te", "8f", 0.1588, 0.3183, 0.74]], "relaxed_in": "BLYP", "starting_structure": "a measured one from the Crystallography Open Database", "before_relaxation": {"space_group": "C2/c", "cell": {"a": 12.648, "b": 7.357, "c": 13.701, "beta": 117.48}, "sites": [["Tl", "8f", 0.1516, 0.0912, 0.0383], ["Hg", "4e", 0, 0.1381, 0.25], ["Hg", "8f", 0.0692, 0.3858, 0.6519], ["Te", "8f", 0.1053, 0.3702, 0.4337], ["Te", "8f", 0.185, 0.0987, 0.7702]]}}, "measured": ["The calculation began from the structure of COD 4000819 (Johnsen et al., Chemistry of Materials, 2011, doi:10.1021/cm2019857)."], "notes_on_the_results": {"notes": ["Relaxed Tl₂Hg₃Te₄: space group C2/c, 18 atoms in the primitive cell, 55.56 Å³ per atom, 5.05 g/cm³", "Neighbours: Tl has 4 Te (3 at 3.42 to 3.51 and 1 at 4.01 Å) [TlTe₄, with angles of 82 to 143°]. Hg1 has 4 Te (2 at 2.97 and 2 at 3.02 Å) [HgTe₄ tetrahedron, angles 108 to 115°]. Hg2 has 2 Te at 2.70 and 2.71 Å (174° apart). Te1 has 2 Hg at 2.70 and 2.97 Å (93° apart) and 2 Tl at 3.49 and 4.01 Å. Te2 has 2 Hg at 2.71 and 3.02 Å (96° apart) and 2 Tl at 3.42 and 3.51 Å. The shortest Hg–Hg distance is 3.79 Å.", "The strongest bonds, judged by their lengths, form layers, and the shortest contact between those is Tl–Te at 4.01 Å.", "DFT ends in this structure both from the starting structure and from a learned potential's guess.", "Formation energy: −0.167 eV per atom, from hcp Tl (space group P6_3/mmc), solid Hg (space group R-3m) and trigonal Te (space group P3_121).", "Magnetism: no moments survive from a start with parallel spins.", "Band gap (BLYP): 1.39 eV, indirect, from a point near k = (0, 0.29, 0) to the zone-boundary point k = (0.5, 0.5, −0.5). At their nearest, the two edges' k-points lie 0.29 Å⁻¹ apart. The least direct gap is 1.41 eV, at a point near k = (0.55, 0.46, −0.34). Spin–orbit coupling, which is left out, may narrow this gap. In our tests on 202 insulators with thallium, pooled over methods from PBE and r²SCAN to hybrids and G₀W₀, it took 0.15 eV off the gap in the median, and up to 1.0. Here k is in the reciprocal axes of the conventional cell."]}, "run_times": {"this_calculation": ["BLYP single point, 2 runs (18 atoms, 15 k-points, spin-polarised): 16 to 18 s each on 4 vCPUs (AMD EPYC).", "BLYP relaxation, 4 runs (18 atoms): from 6 s (15 k-points, 2 steps) to 59 s (32 k-points, 20 steps) on 16 vCPUs (AMD EPYC), summing to 93 s.", "BLYP relaxation (18 atoms, 15 k-points, 18 steps): 1.7 min on 4 vCPUs (AMD EPYC).", "BLYP single point with band energies, 3 runs (18 atoms, 15 k-points): from 16 s (bands at 33 k-points) to 46 s (bands at 42 k-points) on 16 vCPUs, summing to 88 s.", "Together these used 57 vCPU-minutes."]}}